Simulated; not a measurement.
{"formula": "CaCu5Al7", "space_group": "Imm2", "property": "optical response and colour of a metal", "method": {"name": "r²SCAN", "program": "dft", "known_error": "In our tests on 21 metals, its reflectance near 633 nm missed the measured one by 4 percentage points in the median, but by 19 to 28 in copper, TiN and AuAl₂, and in an earlier test by 38 in VN."}, "notes": ["The spectrum is that of independent particles, without local fields or spin–orbit coupling. The free electrons' damping isn't calculated, but taken as 0.1 eV. The transitions between bands are smeared by 0.1 eV, and their lifetimes, which would smooth peaks and dips, are left out.", "A reflectance is a flat surface's at normal incidence, and the colour is that of its mirror reflection in daylight. They and ε are means over polarisations. The film is free-standing and has that mean ε, and the sunlight is AM1.5G. The sphere is far smaller than the wavelength, and a value for a range is a mean over photon energy. The dip is the lowest clear local minimum from 390 to 750 nm, and its place is only rough.", "r²SCAN puts the filled d bands of Cu too high, so any transitions from them begin too low, in a true metal by some tenths of an eV.", "The lowest plasmon is taken as the first energy at which ε₁ rises through zero with an ε₂ under 2, or under 5 if that zero is sharp. The strongest peak of energy loss can lie far higher. Over 8 eV ε₁ often grazes zero, so the plasmon can be many eV wide, and another zero could have counted. Its energy hasn't been tested against measurement."], "values": {"unscreened_plasma_energy_of_free_electrons_eV": 5.23, "least_unscreened_plasma_energy_over_polarisations_eV": 4.79, "polarisation_of_plasmon_and_onset": "along a", "lowest_plasmon_eV": 15.78, "interband_onset_eV": null, "reflectance_percent": {"450 nm": 66, "550 nm": 63, "633 nm": 62, "650 nm": 62}, "permittivity_at_633_nm": {"ε1": -2.7, "ε2": 32}, "dip_in_reflectance": {"wavelength_nm": 720, "reflectance_percent": 61}, "interband_ε2": {"0.5 eV": 56, "0.75 eV": 49, "1 eV": 38, "1.25 eV": 32, "1.5 eV": 32, "2 eV": 31, "3 eV": 19, "5 eV": 6.1}, "plasmonic_quality_−ε1/ε2_at_633_nm": 0.08, "colour_CIELAB": {"L*": 83, "a*": 0, "b*": -3, "C*": 3}, "sunlight_absorbed_by_an_opaque_piece_percent": 34, "daylight_through_a_10_nm_film_percent": 13, "width_of_hyperbolic_range_eV": 0.0, "absorption_of_a_small_sphere_in_water_um2_per_um3": {"400 to 700 nm": 9.6, "700 to 1350 nm": 4.1}, "mean_interband_ε2_from_800_to_2500_nm": 40}, "structure": {"cell": {"a": 5.082, "b": 8.704, "c": 8.655}, "sites": [["Ca", "2a", 0, 0, 0], ["Cu", "2b", 0, 0.5, 0.274], ["Cu", "8e", 0.2486, 0.2523, 0.7499], ["Al", "2a", 0, 0, 0.3517], ["Al", "2a", 0, 0, 0.6561], ["Al", "2b", 0, 0.5, 0.7303], ["Al", "4d", 0, 0.2882, 0.4946], ["Al", "4d", 0, 0.3484, 0.0099]], "relaxed_in": "r²SCAN", "starting_structure": "a calculated one from the Alexandria database"}, "ground_state": {"method": "r²SCAN", "program": "dft", "energy_above_hull_meV_per_atom": 0, "magnetic_order": "none"}, "notes_on_the_results": {"notes": ["The free electrons' plasma energy is 5.23 eV (5.9 along a, 5.0 along b and 4.8 along c). The plasmon is given for light polarised along a, where the crystal conducts best. That polarisation's ε₁ first rises through zero at 1.48 eV, but with an ε₂ of 30 that is too damped to count as a plasmon. The lowest zero that is sharp, or has little loss, is the plasmon at 15.78 eV.", "For light polarised along a, the ε₂ of the transitions between bands is already over 1 at 0.3 eV, the lowest energy that is looked at, so no onset is given. A clear window, in which it stays under 1 just above the plasmon, is looked for only where the plasmon lies under 5 eV.", "At 633 nm, depending on the polarisation, it reflects 64% along a, 60% along b and 63% along c, a contrast of 4 points.", "The absorption of a small sphere of it in water has no strong, clear peak between 0.5 and 5 eV, but rises to 82 μm² per μm³ by 5 eV. The sphere's plasmon needs ε₁ near −3.5 and a small ε₂.", "From 1.26 eV to 1.94 eV, ε₁ is negative for one polarisation and positive for another, and that is the widest of several such stretches. But to count as hyperbolic it has to be larger in size than ε₂ in both, and no such range is 0.05 eV wide. Within that stretch it comes nearest at 1.48 eV, where ε is 0.05 + 30i along a, −7.0 + 32i along b and 7.0 + 35i along c."]}, "run_times": {"this_property": ["r²SCAN single point with independent-particle optics (13 atoms, 320 k-points, 64 empty bands, k·p interpolation between the k-points): 56 min on 4 vCPUs (AMD EPYC)."]}}